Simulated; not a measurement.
{"formula": "LiLaPdSn", "space_group": "F-43m", "property": "refractive index and optical absorption", "method": {"name": "r²SCAN by independent particles, moved to HSE06's gap, without excitons, local fields, phonons or spin–orbit coupling", "program": "dft", "known_error": "In our tests on 54 crystals with direct gaps over 1.2 eV, it missed the refractive index measured below the gap by 3% on average, while Abbe numbers were about a quarter too high, and absorption near the edge was often only half the measured."}, "notes": ["r²SCAN misplaces the f levels of La, so the transitions from or to them are unreliable.", "The onsets share the error of HSE06's gap. In our tests on nine compounds of Pd, Pt or Ir without moments, none an oxide, fluoride or chloride, HSE06 missed the measured gap by 0.3 eV on average, either way.", "Coordinates of k are in the reciprocal axes of the conventional cell.", "The remaining notes are on the crystal's structure and ground state.", "In an intermetallic compound, boride, carbide or silicide of a transition metal, the gap in r²SCAN can be too wide as well as too narrow."], "caution": "Some of these results are doubtful; see the notes after them.", "values": {"refractive_index_at_long_wavelengths": 4.87, "electronic_permittivity": 23.7, "refractive_index_at_589_nm": 3.43, "abbe_number": null, "onset_of_direct_absorption_at_1_per_μm_eV": 0.92, "onset_above_band_gap_eV": 0.55, "onset_of_direct_absorption_at_10_per_μm_eV": 0.95, "direct_absorption_at_589_nm_per_μm": 56, "efficiency_of_an_ideal_solar_cell_0.5_μm_thick_by_direct_absorption_percent": 6.1}, "structure": {"cell": {"a": 6.961}, "sites": [["Li", "4a", 0, 0, 0], ["La", "4c", 0.25, 0.25, 0.25], ["Pd", "4b", 0.5, 0.5, 0.5], ["Sn", "4d", 0.75, 0.75, 0.75]], "relaxed_in": "r²SCAN", "starting_structure": "a calculated one from the Open Quantum Materials Database"}, "ground_state": {"method": "r²SCAN", "program": "dft", "energy_above_hull_meV_per_atom": 0, "magnetic_order": "none"}, "notes_on_the_results": {"notes": ["Every transition is moved up by 0.17 eV, which makes the least direct gap 0.92 eV, as in HSE06. The band gap in HSE06 is 0.37 eV, and without phonons nothing is absorbed between the two.", "The transition across r²SCAN's least direct gap, at a point near k = (0.24, 0.18, 0), is allowed: its Kane energy 2|p|²/m is 2.15 eV, as a mean over polarisations.", "Up to 8 eV, the mean ε₂, smoothed by 0.1 eV, has peaks of 31 at 1.4 eV and 17 at 4.2 eV.", "Light of 589 nm lies above the direct gap, so the index there is the real part of a complex one, which we haven't tested and which can change fast with the wavelength. The index doesn't rise from 656 nm to 486, where it is 3.73 and 3.02, so it has no Abbe number.", "Sunlight (AM1.5G) offers 67.3 mA/cm² above the band gap of 0.37 eV, of which a film 500 nm thick on a mirror, with no reflection at its front, absorbs 52.0 by direct transitions. With only the radiative loss of a perfect absorber with that gap, a film's efficiency would be 6.1%."]}, "run_times": {"this_property": ["HSE06 single point with band energies (4 atoms, 6×6×6 k-mesh, bands at 3 k-points): 13 s on 16 vCPUs (AMD EPYC).", "r²SCAN single point with independent-particle optics (4 atoms, 7×7×7 k-mesh, 57 bands, k·p interpolation between the k-points): 14 s on 4 vCPUs (AMD EPYC).", "r²SCAN single point with independent-particle optics (4 atoms, 7×7×7 k-mesh, 1 k-point for the optics, 24 empty bands): 7 s on 4 vCPUs (AMD EPYC).", "Together these used 4.9 vCPU-minutes."]}}